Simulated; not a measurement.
{"formula": "BaZrO3", "space_group": "I4/mcm", "property": "point defect", "of": {"defect": "Nb on Zr's site"}, "method": {"name": "HSE06 supercell at one k-point, with the atoms held where r²SCAN left them after a search in PBEsol, and corrected for its size", "program": "VASP 6.6.1, with our DFT code for the band gap and the permittivities, and pydefect 0.10.1 for the correction", "known_error": "Twenty donors' levels were 0.13 eV from measured ones on average, but the eight deeper than 0.1 eV were 0.3 off and the worst 1.2."}, "notes": ["Where Nb has a partly filled d or f shell, its levels are less sure, since its structures and spins are r²SCAN's, and a hybrid too can misplace such a shell.", "Each charge's spin was chosen in PBEsol, at a k-point that splits degenerate levels, so a higher one may be the true one. Only the nearest neighbours are listed, so longer bonds may be left out.", "The remaining notes are on the crystal's structure and ground state.", "The gap in r²SCAN is typically 20 to 30% too narrow, by our tests."], "caution": "Some of these results are doubtful; see the notes after them.", "structure": {"cell": {"a": 5.946, "c": 8.412}, "sites": [["Ba", "4b", 0, 0.5, 0.25], ["Zr", "4c", 0, 0, 0], ["O", "4a", 0, 0, 0.25], ["O", "8h", 0.2429, 0.7429, 0]], "relaxed_in": "r²SCAN", "starting_structure": "a calculated one from the Materials Project"}, "values": {"host_band_gap_eV": 4.7, "stable_charges": [1, 0, -1], "transition_levels": [{"charges": "+1/0", "above_valence_band_eV": 3.9, "below_conduction_band_eV": 0.8}, {"charges": "0/-1", "above_valence_band_eV": 4.32, "below_conduction_band_eV": 0.38}]}, "ground_state": {"method": "r²SCAN", "program": "our DFT code", "energy_above_hull_meV_per_atom": 0, "magnetic_order": "none"}, "notes_on_the_results": {"notes": ["Charges from +1 to −3 were calculated, in a supercell of 60 atoms whose images lie 10.3 Å apart. There, at one mean-value k-point, away from Γ, VASP relaxed 16 defect structures with PBEsol, and then, with r²SCAN, the best at each charge that the defect held. A relaxation stops, often at its first step in the second functional, once it is predicted to gain under 4 meV more in the first or 8 meV in the second, and that gain is counted. One that runs out of steps may have up to 50 meV left. The size correction (after Kumagai and Oba) uses a static permittivity of 53.", "VASP then ran HSE06 on five of the defect's structures and on the perfect cell, with the atoms held. Those are the states that were stable in r²SCAN or might become so, and the hybrid hasn't tested any other charge. The valence-band top is the perfect cell's highest level, moved by r²SCAN's step from its k-point to the true top, and the gap of 4.7 eV is HSE06's by our DFT code.", "As the Fermi level rises through the gap, the defect's charge goes from +1 to 0, then −1. (+1/0) lies 3.90 eV above the valence-band top and 0.80 eV below the conduction-band bottom. (0/−1) lies 4.32 eV above the valence-band top and 0.38 eV below the conduction-band bottom.", "Counting from the valence-band top, the study from r²SCAN's energies, in the same gap, has (+1/0) at 3.72 eV; (0/−2) unsettled at 4.60 eV. That study's energy at a charge of 0 isn't plain r²SCAN's, whose self-interaction tends to spread a carrier. The trapped electron's energy is taken from its orbital, as calculated in the same structure without that carrier.", "At a charge of +1, it has 6 O at 2.03 Å, where Zr had 6 O at 2.10 Å. At a charge of 0, with one unpaired electron and 84% of the atoms' spin on one Nb, it has 6 O at 2.03 to 2.11 Å, where Zr had 6 O at 2.10 Å. At a charge of −1, with two unpaired electrons and 82% of the atoms' spin on one Nb, it has 6 O at 2.11 to 2.15 Å, where Zr had 6 O at 2.10 Å.", "With self-interaction taken out, the study in r²SCAN traps an electron 0.98 eV from the conduction-band bottom, at a charge of 0. Methods can differ by half an eV or more on such a carrier, even on one structure.", "HSE06 often makes so wide a gap too narrow, by a few tenths of an eV or, in the widest, by over 2 eV, so levels may lie further from one edge or both than is given, and one just inside the true gap may be missed."]}, "run_times": {"this_property": ["Our DFT code, r²SCAN single point, 2 runs (10 atoms): 7 s (75 k-points) and 11 s (245 k-points) on 4 vCPUs (AMD EPYC).", "Our DFT code, HSE06 single point (10 atoms, 75 k-points): 12 s on 16 vCPUs (AMD EPYC).", "Our DFT code, r²SCAN single point with band energies (10 atoms, 5×5×5 k-mesh, bands at 4 k-points): 5 s on 4 vCPUs (AMD EPYC).", "Our DFT code, r²SCAN DFPT Γ-point phonons, permittivity and Born charges with their ground state (10 atoms, 75 k-points, further k-points of its own for the field's response): 11 s on 16 vCPUs (AMD EPYC).", "pydefect, finite-size charge corrections, 26 runs: 1 to 3 s each on 4 vCPUs, summing to 59 s.", "Its runs, timed or not, include those on the perfect crystal, and the semilocal search for the defect's structures."]}}